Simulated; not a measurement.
{"formula": "La5YMg4", "space_group": "P4/mmm", "property": "electric field gradients and quadrupole couplings", "method": {"name": "r²SCAN", "program": "dft", "known_error": "In our tests on 74 crystals, none a known magnet or with a U, 83 quadrupole couplings lay typically 10% from the measured ones, but small ones can be far off, and in four salts with nearly degenerate d orbitals Fe's Mössbauer splittings were mostly 1.6 to 3 times too large."}, "notes": ["The gradients are those of the magnetic state, whose order, uneven filling of the orbitals or slight distortion can give a site a gradient or an asymmetry that the structure's symmetry forbids. An NQR line leaves out the hyperfine field of that order, which would split it."], "caution": "Some of these results are doubtful; see the notes after them.", "structure": {"cell": {"a": 3.95, "c": 20.862}, "sites": [["La", "1a", 0, 0, 0], ["La", "2g", 0, 0, 0.1927], ["La", "2g", 0, 0, 0.3856], ["Y", "1d", 0.5, 0.5, 0.5], ["Mg", "2h", 0.5, 0.5, 0.0963], ["Mg", "2h", 0.5, 0.5, 0.2897]], "relaxed_in": "r²SCAN", "starting_structure": "a calculated one from the Alexandria database"}, "values": {"sites": null}, "ground_state": {"method": "r²SCAN", "program": "dft", "energy_above_hull_meV_per_atom": 18, "magnetic_order": "ferromagnetic", "kind_of_order_is_decided_in_this_method": false}, "notes_on_the_results": {"notes": ["The gradients are for atoms at rest. Vzz is the tensor's principal value of largest size, in 10²¹ V/m², and η its asymmetry. C_Q is the size of eQVzz/h, for ¹³⁹La, which has spin 7/2 and Q = +206 mb (Stone, IAEA, INDC(NDS)-0833, 2021). A site's number counts its element's sites in the structure's order. None is given as a value, since a gradient at La didn't settle.", "At La1, Vzz = +0.052 along c and η = 0, so ¹³⁹La has C_Q = 0.259 MHz and its highest NQR line at 0.055 MHz. A coarser mesh of k-points changes it by 17%.", "The gradient at La2 didn't settle, since its Vzz of about +0.30 changes by 0.26 on a coarser mesh of k-points.", "At La3, Vzz = −2.94 along c and η = 0, so ¹³⁹La has C_Q = 14.6 MHz and its highest NQR line at 3.13 MHz. A coarser mesh of k-points changes it by 16%.", "Vzz at other sites: Y +3.95, Mg1 +0.09, Mg2 −0.14. Vzz at Mg is unsure, since it changes much with the k-points.", "At another element's site that isn't called unsure, a coarser mesh of k-points may change the gradient by up to a quarter, or by 0.04 × 10²¹ V/m² where it is small.", "The remaining notes are on the crystal's structure and ground state.", "The magnetic order is undecided, since the lowest states are too close to rank with confidence. DFT often gives a metal weak moments that the real one lacks, so this one's may not be real."]}, "run_times": {"this_property": ["r²SCAN single point with electric field gradients, 2 runs (10 atoms, spin-polarised): 67 s (576 k-points) and 93 s (1,350 k-points) on 16 vCPUs (AMD EPYC)."]}}